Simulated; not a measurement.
{"material": "amorphous SiO₂/largely crystalline HfO₂ with an oxide layer of 50% Mo and 50% Tm", "family": "dipole layers between amorphous silica and largely crystalline hafnia", "design": {"dopant": "Mo", "codopant": "Tm", "share": 50}, "added_cations_1e14_per_cm2": {"Mo": 3.63, "Tm": 3.63}, "method": "Learned potentials made this structure. NEP89 quenched the two films, and PET-MAD relaxed them, and then, with every mass set to 25 u, melted the middle of the stack at 5000 K, held it at 3200 K for 4.5 ps, cooled it to 1400 K in 9 ps and then to 100 K, and relaxed it. r²SCAN in our DFT code at 500 eV (PAW, Γ point, dipole correction) then relaxed it for up to 12 steps, towards 0.12 eV/Å. Atoms tagged 0 stayed where the potentials put them, and those tagged 2 moved as one body. The undoped stacks' and crystalline oxides' values were calculated beforehand in our DFT code, with the same PAW files. A threshold shift is the vacuum step of a blank, which is the same stack with a layer of HfO₂, less this stack's. The learned potential is poor for open 4f shells, so it melted Lu in place of Tm, and only the DFT relaxation tells the two apart. There Tm is trivalent, with its 4f electrons held in the core, so their levels are left out of the gap.", "check_against_measurements": "This method missed its check: for six elements, differences between mean shifts were 0.32 V off, where 0.25 was allowed and predicting no change gives 0.44. That supports a large change's direction, and not its size. The other quantities are unchecked. No measured shift was compared for Mo. No measured shift was compared for Tm.", "limits": "There is no silicon channel, gate metal or fixed charge, and the layer was put at the interface by hand. The potentials have no explicit long-range electrostatics. PET-MAD's energies favour large dipoles more than r²SCAN's do, so it probably exaggerates differences between layers. The slab's free faces can set its gap. The melt's height is fixed by an assumed volume for each oxide, which the added thickness mostly repeats.", "note": "This is one small glass. Its step scatters from glass to glass by 0.6 to 1.2 V, depending on the layer, so only the mean of many is a prediction. A state's shares are as our DFT code divides it among the atoms, and another division would give other shares.", "caution": "Some of these results are doubtful; see the notes after them.", "zero_of_the_shifts": "The blank only adds HfO₂ to HfO₂, which should shift nothing, yet its vacuum step lies 0.26 ± 0.05 V from that of the stack with no layer, for an unknown cause. So the zero of these shifts is unsure by about that much, and those from the blank were mostly more negative than the measured ones. This layer's mean shift is negative from the blank and positive from the stack with no layer, so the calculation doesn't show which way it moves a threshold.", "threshold_shift_of_all_cells_V": {"mean": -0.023, "standard_error": 0.073, "cells": 126, "mean_from_the_stack_with_no_layer": 0.239}, "r2SCAN": {"vacuum_step_hafnia_less_silica_eV": -0.771, "slab_gap_eV": 2.339, "highest_filled_state_shares": {"O": 0.95, "Si": 0.0, "Hf": 0.05, "Mo": 0.0, "Tm": 0.0}, "lowest_empty_state_shares": {"O": 0.4, "Si": 0.0, "Hf": 0.03, "Mo": 0.57, "Tm": 0.01}, "threshold_shift_V": -0.646, "largest_force_left_eV_per_angstrom": 0.06, "dopants": {"Mo": {"effective_coordination_number": 4.2, "oxygen_bond_angstrom": 1.802, "share_of_its_oxygens_on_Si": 0.22, "share_of_its_oxygens_on_Hf": 0.39}, "Tm": {"effective_coordination_number": 5.85, "oxygen_bond_angstrom": 2.246, "share_of_its_oxygens_on_Si": 0.14, "share_of_its_oxygens_on_Hf": 0.68}}, "Si_O_Si_bridges": 41, "oxygens_on_one_Si": 14, "O_O_bonds": 0}, "structure_from_the_learned_potentials": {"cell_angstrom": [10.5, 10.5, 30.0], "elements": "O O O O O O Si O O O O O Si Si O O Si O O Si O O Si Si O O O Si O Si Si O O O O O Si O O O Si O O Si Si Si O Si Si Si Si Si O O Si Si O O O O O Si O O Si O O O O O O O Hf O Hf Hf O Hf Hf Hf O Hf O O O O O O O Hf Hf O Hf Hf O O O O Hf O O O Hf O O O O Hf O O O O O Hf O O O Hf Hf Hf O Hf O O O Hf Hf O O O O O O O O O O Hf Hf O O O Hf O O Mo O O O Tm O O O Tm O Tm O O O O Mo Tm O O Mo O O O Mo O", "tags": "11011101000011110100001111110101011001101010001011111001111110011000000121112121222212212121211121221121211211122111211112222122112212222121112211111111111111111111111111", "positions_angstrom": [[0.523, 0.391, 18.865], [4.378, 1.1, 10.729], [5.738, 10.232, 6.284], [3.498, 6.342, 19.267], [8.89, 2.648, 16.012], [6.148, 2.938, 11.397], [6.43, 6.566, 7.513], [3.813, 3.612, 10.761], [1.25, 0.537, 7.397], [0.655, 1.933, 5.277], [3.642, 8.702, 6.722], [6.142, 5.999, 9.034], [3.231, 3.588, 13.953], [5.204, 6.916, 9.97], [10.054, 1.326, 9.078], [4.236, 9.112, 12.198], [0.728, 7.141, 7.914], [2.219, 1.789, 9.453], [9.621, 7.134, 5.367], [8.644, 1.46, 8.252], [10.139, 5.967, 7.671], [3.02, 0.403, 5.604], [2.076, 5.735, 19.867], [7.806, 0.586, 12.615], [7.412, 0.748, 14.143], [8.341, 1.884, 11.815], [6.626, 10.38, 11.767], [3.473, 5.038, 11.394], [0.461, 9.756, 5.172], [5.821, 8.993, 11.893], [0.999, 1.764, 8.434], [4.692, 6.098, 11.256], [2.16, 6.698, 7.261], [0.815, 7.443, 9.481], [8.268, 4.439, 11.029], [4.944, 6.432, 6.798], [1.363, 0.512, 5.781], [7.766, 2.45, 9.255], [9.237, 10.194, 12.431], [7.773, 0.113, 8.026], [3.342, 0.622, 9.588], [8.379, 9.39, 5.855], [9.619, 3.967, 13.185], [7.14, 9.61, 6.912], [4.124, 10.233, 6.662], [3.674, 7.267, 7.433], [4.071, 2.451, 13.087], [10.28, 2.947, 6.262], [1.198, 6.631, 10.799], [9.327, 7.103, 14.285], [2.726, 9.104, 11.676], [7.653, 2.947, 10.807], [2.268, 5.495, 10.448], [0.056, 8.493, 7.318], [9.87, 8.713, 5.865], [4.629, 2.474, 11.539], [10.325, 8.372, 14.235], [6.072, 7.799, 16.443], [3.144, 4.889, 12.975], [10.128, 5.805, 14.96], [8.078, 7.55, 15.261], [9.252, 5.818, 6.315], [8.962, 2.128, 6.8], [6.005, 8.212, 10.496], [9.218, 5.138, 12.156], [9.746, 4.379, 5.671], [3.961, 7.389, 9.028], [6.796, 8.162, 7.576], [7.65, 5.815, 6.72], [4.055, 0.388, 8.155], [0.745, 3.134, 7.577], [2.64, 9.783, 10.202], [5.195, 6.656, 23.298], [6.574, 7.269, 18.965], [7.883, 8.25, 17.344], [10.368, 3.553, 14.942], [5.194, 2.772, 24.771], [7.008, 8.236, 20.738], [3.444, 4.068, 24.401], [0.485, 6.236, 16.79], [1.695, 2.772, 24.774], [6.946, 9.319, 24.399], [10.445, 0.289, 23.013], [6.944, 2.818, 22.817], [4.058, 3.944, 15.338], [5.197, 8.024, 24.769], [5.194, 10.464, 24.823], [2.263, 6.651, 16.39], [3.442, 2.817, 22.816], [10.485, 2.912, 20.665], [3.445, 9.318, 24.399], [7.259, 4.349, 19.376], [6.942, 4.068, 24.401], [8.706, 3.829, 17.729], [8.786, 8.505, 19.266], [6.849, 1.714, 18.942], [3.445, 0.29, 23.01], [8.418, 6.824, 21.232], [8.692, 6.654, 23.299], [10.448, 8.068, 22.813], [5.288, 6.792, 21.121], [8.726, 1.883, 21.136], [10.445, 9.316, 24.4], [6.641, 9.916, 17.813], [3.446, 5.54, 23.012], [1.944, 6.654, 21.181], [5.2, 1.545, 21.043], [1.694, 6.654, 23.297], [7.263, 10.169, 20.41], [5.039, 1.698, 16.472], [9.872, 4.719, 20.366], [8.695, 8.023, 24.77], [8.694, 10.465, 24.828], [6.842, 2.814, 20.648], [10.038, 7.975, 17.017], [0.129, 1.055, 14.507], [10.445, 2.816, 22.819], [5.497, 0.07, 19.35], [9.517, 6.547, 19.63], [3.496, 2.702, 20.586], [0.117, 4.228, 16.902], [5.196, 1.405, 23.299], [3.446, 8.067, 22.814], [1.694, 5.214, 24.824], [5.194, 5.214, 24.826], [5.58, 5.522, 19.392], [1.694, 1.404, 23.301], [8.696, 2.773, 24.774], [1.769, 3.195, 14.467], [8.806, 5.926, 17.875], [8.691, 5.214, 24.827], [6.943, 5.54, 23.012], [0.924, 6.313, 18.879], [6.948, 8.068, 22.814], [1.694, 8.022, 24.768], [6.947, 0.292, 23.011], [1.695, 10.463, 24.827], [3.627, 8.036, 20.649], [10.444, 4.068, 24.403], [2.026, 9.698, 17.063], [5.104, 9.319, 20.919], [4.327, 7.427, 14.779], [8.696, 1.405, 23.302], [10.442, 5.54, 23.013], [8.628, 6.438, 12.962], [2.136, 10.219, 18.78], [10.469, 5.844, 11.418], [5.088, 5.431, 17.419], [1.702, 1.817, 21.14], [7.247, 1.163, 16.158], [6.774, 3.499, 16.806], [6.238, 5.511, 14.42], [2.044, 4.145, 20.105], [0.132, 9.626, 15.907], [3.965, 8.984, 18.691], [8.722, 0.377, 19.074], [5.084, 4.058, 20.776], [1.96, 7.696, 11.763], [9.588, 2.48, 18.855], [1.879, 10.018, 12.755], [6.052, 7.174, 14.64], [4.044, 7.363, 17.09], [0.631, 1.81, 11.861], [8.828, 10.248, 16.844], [4.964, 3.439, 16.867], [6.47, 8.194, 13.13], [1.888, 9.123, 20.174], [4.181, 3.29, 18.465], [0.337, 0.49, 12.834], [3.418, 0.994, 19.19]]}, "structure_after_r2SCAN": {"cell_angstrom": [10.5, 10.5, 30.0], "elements": "O O O O O O Si O O O O O Si Si O O Si O O Si O O Si Si O O O Si O Si Si O O O O O Si O O O Si O O Si Si Si O Si Si Si Si Si O O Si Si O O O O O Si O O Si O O O O O O O Hf O Hf Hf O Hf Hf Hf O Hf O O O O O O O Hf Hf O Hf Hf O O O O Hf O O O Hf O O O O Hf O O O O O Hf O O O Hf Hf Hf O Hf O O O Hf Hf O O O O O O O O O O Hf Hf O O O Hf O O Mo O O O Tm O O O Tm O Tm O O O O Mo Tm O O Mo O O O Mo O", "tags": "11011101000011110100001111110101011001101010001011111001111110011000000121112121222212212121211121221121211211122111211112222122112212222121112211111111111111111111111111", "positions_angstrom": [[0.921, 0.07, 18.357], [4.448, 1.071, 10.692], [5.738, 10.232, 6.284], [3.796, 6.211, 19.265], [9.107, 2.555, 16.068], [6.232, 2.903, 11.428], [6.43, 6.566, 7.513], [3.923, 3.579, 10.73], [1.25, 0.537, 7.397], [0.655, 1.933, 5.277], [3.642, 8.702, 6.722], [6.142, 5.999, 9.034], [3.386, 3.524, 13.948], [5.218, 6.927, 9.969], [10.057, 1.312, 9.062], [4.316, 8.977, 12.249], [0.728, 7.141, 7.914], [2.207, 1.74, 9.475], [9.621, 7.134, 5.367], [8.644, 1.46, 8.252], [10.139, 5.967, 7.671], [3.02, 0.403, 5.604], [2.374, 5.615, 19.855], [7.873, 0.539, 12.654], [7.535, 0.786, 14.183], [8.41, 1.783, 11.774], [6.641, 10.332, 11.878], [3.568, 4.994, 11.376], [0.461, 9.756, 5.172], [5.902, 8.907, 11.935], [0.999, 1.764, 8.434], [4.757, 6.091, 11.262], [2.16, 6.698, 7.261], [0.838, 7.408, 9.483], [8.344, 4.4, 11.121], [4.944, 6.432, 6.798], [1.363, 0.512, 5.781], [7.804, 2.469, 9.263], [9.225, 10.052, 12.541], [7.773, 0.113, 8.026], [3.36, 0.594, 9.605], [8.379, 9.39, 5.855], [9.736, 3.936, 13.236], [7.14, 9.61, 6.912], [4.124, 10.233, 6.662], [3.674, 7.267, 7.433], [4.162, 2.376, 13.055], [10.28, 2.947, 6.262], [1.291, 6.56, 10.761], [9.661, 7.148, 14.28], [2.807, 9.032, 11.715], [7.731, 2.914, 10.838], [2.404, 5.474, 10.387], [0.056, 8.493, 7.318], [9.87, 8.713, 5.865], [4.717, 2.428, 11.516], [10.604, 8.482, 14.271], [6.35, 7.648, 16.412], [3.239, 4.814, 12.954], [10.452, 5.828, 14.915], [8.373, 7.54, 15.23], [9.252, 5.818, 6.315], [8.962, 2.128, 6.8], [6.044, 8.211, 10.484], [9.37, 5.1, 12.184], [9.746, 4.379, 5.671], [3.961, 7.389, 9.028], [6.796, 8.162, 7.576], [7.65, 5.815, 6.72], [4.055, 0.388, 8.155], [0.745, 3.134, 7.577], [2.713, 9.741, 10.251], [5.497, 6.514, 23.284], [6.88, 7.143, 18.958], [8.151, 8.157, 17.313], [10.542, 3.451, 14.945], [5.496, 2.63, 24.757], [7.314, 8.094, 20.736], [3.747, 3.926, 24.387], [0.781, 6.106, 16.765], [1.997, 2.63, 24.759], [7.248, 9.177, 24.385], [10.747, 0.147, 22.999], [7.247, 2.676, 22.803], [4.297, 3.856, 15.279], [5.5, 7.882, 24.755], [5.497, 10.322, 24.809], [2.594, 6.302, 16.395], [3.745, 2.675, 22.802], [10.796, 2.812, 20.66], [3.747, 9.176, 24.385], [7.574, 4.215, 19.414], [7.245, 3.926, 24.387], [9.003, 3.689, 17.801], [9.088, 8.389, 19.241], [7.22, 1.566, 18.931], [3.747, 0.148, 22.995], [8.734, 6.688, 21.213], [8.995, 6.512, 23.285], [10.75, 7.927, 22.798], [5.591, 6.653, 21.112], [9.034, 1.752, 21.119], [10.747, 9.174, 24.386], [6.862, 9.77, 17.792], [3.748, 5.399, 22.998], [2.235, 6.535, 21.17], [5.492, 1.41, 21.015], [1.997, 6.512, 23.283], [7.58, 10.028, 20.403], [5.261, 1.59, 16.443], [10.138, 4.582, 20.263], [8.998, 7.881, 24.756], [8.997, 10.323, 24.814], [7.14, 2.666, 20.643], [10.35, 7.861, 17.011], [0.298, 0.912, 14.665], [10.748, 2.674, 22.805], [5.826, -0.076, 19.372], [9.816, 6.447, 19.59], [3.776, 2.549, 20.51], [0.345, 4.129, 16.875], [5.498, 1.263, 23.284], [3.748, 7.925, 22.8], [1.997, 5.072, 24.81], [5.497, 5.072, 24.812], [5.899, 5.397, 19.372], [1.997, 1.262, 23.286], [8.998, 2.632, 24.76], [1.938, 3.102, 14.486], [9.072, 5.804, 17.865], [8.993, 5.072, 24.813], [7.246, 5.398, 22.997], [1.226, 6.191, 18.862], [7.251, 7.927, 22.799], [1.997, 7.881, 24.754], [7.25, 0.15, 22.997], [1.998, 10.322, 24.812], [3.938, 7.892, 20.667], [10.746, 3.926, 24.389], [2.602, 9.243, 16.971], [5.418, 9.18, 20.948], [4.65, 7.046, 14.772], [8.999, 1.264, 23.288], [10.745, 5.398, 22.999], [8.958, 6.502, 12.941], [2.577, 9.96, 18.649], [10.623, 5.654, 11.335], [5.368, 5.289, 17.433], [1.994, 1.656, 21.081], [7.451, 1.085, 16.232], [6.989, 3.356, 16.898], [6.75, 5.342, 14.433], [2.322, 4.029, 20.134], [0.504, 9.627, 16.148], [4.328, 8.811, 18.742], [9.092, 0.221, 19.086], [5.361, 3.898, 20.701], [2.006, 7.632, 11.749], [9.997, 2.285, 18.844], [2.031, 9.921, 12.837], [6.384, 6.982, 14.625], [4.294, 7.239, 17.044], [0.578, 1.517, 12.04], [9.064, 10.142, 16.894], [5.171, 3.329, 16.838], [6.613, 8.04, 13.094], [2.207, 9.015, 20.109], [4.319, 3.141, 18.399], [0.375, 0.192, 13.035], [3.753, 0.811, 19.113]]}, "notes_on_the_results": {"known_limit": "Where our DFT code holds a lanthanide's 4f shell in the core, it uses pslibrary's PAW files with an added f projector. That projector was set by agreement with VASP, so a repeat in VASP isn't wholly independent. "}, "run_times": ["melt and quench of 2 cells with the learned potential PET-MAD, 64 runs (170 atoms): 2,460 to 6,256 s each on 4 vCPUs (AMD EPYC, Intel Xeon).", "r²SCAN relaxation in our DFT code, 127 runs (170 atoms): 142 to 1,276 s each on 16 vCPUs (AMD EPYC, Intel Xeon).", "HSE06 single point in our DFT code, 4 runs (170 atoms): 620 to 1,234 s each on 16 vCPUs (AMD EPYC, Intel Xeon)."]}